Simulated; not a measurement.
{"formula": "InAl3Sb4", "space_group": "P-43m", "property": "point defect", "of": {"defect": "In on Al's site"}, "method": {"name": "DD-RSH-CAM supercell at one k-point, with the atoms held where r²SCAN+rVV10 left them after a search in PBEsol, and corrected for its size", "program": "VASP 6.6.1, with our DFT code for the band gap and the permittivities, and pydefect 0.10.1 for the correction", "known_error": "This sort of defect wasn't checked systematically, but donors' levels deeper than 0.1 eV were 0.4 eV from measured ones on average, and anion vacancies' 0.2 eV."}, "notes": ["Charges from +2 to −2 were calculated, in a supercell of 48 atoms whose images lie 10.8 Å apart. There, at one mean-value k-point, away from Γ, VASP relaxed eleven defect structures with PBEsol, and then, with r²SCAN+rVV10, the best at each charge that the defect held. A relaxation stops, often at its first step in the second functional, once it is predicted to gain under 4 meV more in the first or 8 meV in the second, and that gain is counted. One that runs out of steps may have up to 50 meV left. The size correction (after Kumagai and Oba) uses a static permittivity of 12.5.", "An electron that might trap itself beside it wasn't sought. Only the nearest neighbours are listed, so longer bonds may be left out.", "The remaining notes are on the crystal's structure and ground state.", "Without spin–orbit coupling, a narrow gap in r²SCAN+rVV10 of a compound of Sb, Te, Hg or Tl can be too wide as well as too narrow.", "With spin–orbit coupling a gap in r²SCAN+rVV10 is usually too narrow, so it needn't be nearer the real one than the gap without."], "structure": {"cell": {"a": 6.245}, "sites": [["In", "1a", 0, 0, 0], ["Al", "3c", 0, 0.5, 0.5], ["Sb", "4e", 0.2582, 0.2582, 0.2582]], "relaxed_in": "r²SCAN+rVV10", "starting_structure": "an ordered model of a disordered alloy, made by putting other elements into a structure from the Materials Project or the Crystallography Open Database and relaxing it with the learned potential PET-OMat"}, "values": {"host_band_gap_eV": 1.54, "stable_charges": [0], "transition_levels": []}, "ground_state": {"method": "r²SCAN+rVV10", "program": "our DFT code", "energy_above_hull_meV_per_atom": 6, "magnetic_order": "none"}, "notes_on_the_results": {"notes": ["VASP then ran DD-RSH-CAM on one of the defect's structures and on the perfect cell, with the atoms held. Those are the states that were stable in r²SCAN or might become so, and the hybrid hasn't tested any other charge. The valence-band top is the perfect cell's highest level, moved by r²SCAN's step from its k-point to the true top, and the gap of 1.5 eV is DD-RSH-CAM's by our DFT code. These values leave out spin–orbit coupling, which narrows the ground state's gap by 0.21 eV. DD-RSH-CAM's share of exact exchange falls from 100% at short range to 9% at long range, which is the inverse of the crystal's electronic permittivity, and is half way between at 0.4 Å.", "The defect is neutral at every Fermi level, with no level found in the gap. No positive state was found to be stable in the gap. No negative state was found to be stable in the gap.", "Counting from the valence-band top, the study from r²SCAN+rVV10's energies, in HSE06's gap of 1.5 eV, has no level in the gap.", "At a charge of 0, it has 4 Sb at 2.80 Å, where Al had 4 Sb at 2.68 Å."]}, "run_times": {"this_property": ["Our DFT code, r²SCAN DFPT permittivity and Born charges with their ground state (8 atoms, 5×5×5 k-mesh, 7×7×7 k-mesh for the density and further k-points of its own for the field's response): 26 s on 16 vCPUs (AMD EPYC).", "Our DFT code, RPA@r²SCAN dielectric matrix at one q-point with its ground state (8 atoms, 4 k-points, 1,016 empty bands, 150 eV screening cutoff): 16 s on 16 vCPUs (AMD EPYC).", "Our DFT code, DD-RSH-CAM single point (8 atoms, 54 k-points): 23 s on 16 vCPUs (AMD EPYC).", "Our DFT code, r²SCAN single point, 2 runs (8 atoms): 6 s (54 k-points) and 9 s (256 k-points) on 4 vCPUs (AMD EPYC).", "Our DFT code, r²SCAN single point with band energies, 3 runs (8 atoms): from 7 s (54 k-points, bands at 19 k-points) to 7 s (5×5×5 k-mesh, bands at 4 k-points) on 4 vCPUs (AMD EPYC), summing to 21 s.", "Our DFT code, HSE06 single point (8 atoms, 54 k-points): 21 s on 16 vCPUs (AMD EPYC).", "Our DFT code, r²SCAN DFPT Γ-point phonons, permittivity and Born charges with their ground state (8 atoms, 5×5×5 k-mesh, 7×7×7 k-mesh for the density and further k-points of its own for the field's response): 38 s on 16 vCPUs (AMD EPYC).", "pydefect, finite-size charge corrections, 10 runs: 2 to 3 s each on 4 vCPUs (AMD EPYC), summing to 21 s.", "Its runs, timed or not, include those on the perfect crystal, and the semilocal search for the defect's structures."]}}